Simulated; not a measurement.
{"material": "amorphous SiO₂/largely crystalline HfO₂ with an oxide layer of 75% B and 25% Tm", "family": "dipole layers between amorphous silica and largely crystalline hafnia", "design": {"dopant": "Tm", "codopant": "B", "share": 75}, "added_cations_1e14_per_cm2": {"B": 5.44, "Tm": 1.81}, "method": "Learned potentials made this structure. NEP89 quenched the two films, and PET-MAD relaxed them, and then, with every mass set to 25 u, melted the middle of the stack at 5000 K, held it at 3200 K for 4.5 ps, cooled it to 1400 K in 9 ps and then to 100 K, and relaxed it. r²SCAN in our DFT code at 500 eV (PAW, Γ point, dipole correction) then relaxed it for up to 12 steps, towards 0.12 eV/Å. Atoms tagged 0 stayed where the potentials put them, and those tagged 2 moved as one body. The undoped stacks' and crystalline oxides' values were calculated beforehand in our DFT code, with the same PAW files. A threshold shift is the vacuum step of a blank, which is the same stack with a layer of HfO₂, less this stack's. The learned potential is poor for open 4f shells, so it melted Lu in place of Tm, and only the DFT relaxation tells the two apart. There Tm is trivalent, with its 4f electrons held in the core, so their levels are left out of the gap.", "check_against_measurements": "This method missed its check: for six elements, differences between mean shifts were 0.32 V off, where 0.25 was allowed and predicting no change gives 0.44. That supports a large change's direction, and not its size. The other quantities are unchecked. No measured shift was compared for B. No measured shift was compared for Tm.", "limits": "There is no silicon channel, gate metal or fixed charge, and the layer was put at the interface by hand. The potentials have no explicit long-range electrostatics. PET-MAD's energies favour large dipoles more than r²SCAN's do, so it probably exaggerates differences between layers. The slab's free faces can set its gap. The melt's height is fixed by an assumed volume for each oxide, which the added thickness mostly repeats.", "note": "This is one small glass. Its step scatters from glass to glass by 0.6 to 1.2 V, depending on the layer, so only the mean of many is a prediction. A state's shares are as our DFT code divides it among the atoms, and another division would give other shares.", "caution": "Some of these results are doubtful; see the notes after them.", "zero_of_the_shifts": "The blank only adds HfO₂ to HfO₂, which should shift nothing, yet its vacuum step lies 0.26 ± 0.05 V from that of the stack with no layer, for an unknown cause. So the zero of these shifts is unsure by about that much, and those from the blank were mostly more negative than the measured ones. This layer's mean shift is negative from the blank and positive from the stack with no layer, so the calculation doesn't show which way it moves a threshold.", "threshold_shift_of_all_cells_V": {"mean": -0.228, "standard_error": 0.086, "cells": 127, "mean_from_the_stack_with_no_layer": 0.036}, "r2SCAN": {"vacuum_step_hafnia_less_silica_eV": -1.709, "slab_gap_eV": 4.023, "highest_filled_state_shares": {"O": 0.95, "Si": 0.04, "Hf": 0.0, "B": 0.0, "Tm": 0.01}, "lowest_empty_state_shares": {"O": 0.37, "Si": 0.01, "Hf": 0.61, "B": 0.0, "Tm": 0.0}, "threshold_shift_V": 0.538, "largest_force_left_eV_per_angstrom": 0.098, "dopants": {"B": {"effective_coordination_number": 2.79, "oxygen_bond_angstrom": 1.348, "share_of_its_oxygens_on_Si": 0.07, "share_of_its_oxygens_on_Hf": 0.79}, "Tm": {"effective_coordination_number": 4.61, "oxygen_bond_angstrom": 2.184, "share_of_its_oxygens_on_Si": 0.67, "share_of_its_oxygens_on_Hf": 0.22}}, "Si_O_Si_bridges": 43, "oxygens_on_one_Si": 10, "O_O_bonds": 0}, "structure_from_the_learned_potentials": {"cell_angstrom": [10.5, 10.5, 29.0], "elements": "O O O O O Si Si O O O O O O O Si O O Si O O O Si Si Si Si O O Si O O O Si O Si O O O O O O O Si O O O Si O Si O O Si Si O O Si O Si O O Si Si O O O Si O Si O O Si O Si Hf Hf Hf Hf Hf O O O O Hf O O Hf O Hf Hf Hf O O O O Hf O Hf O O O O O O O O O O O O O O O Hf Hf O Hf O Hf O O O Hf O Hf O O O O Hf O Hf O Hf Hf Hf O O O O O O O O O Hf O O B Tm O O O O O O B O B O B O O Tm B B", "tags": "11101111001111100001111010001011000001101101100001000001001011000110000121212121212221212211122211122221221121121221221211112211111121221221221111111111111111111111", "positions_angstrom": [[1.077, 9.098, 15.263], [2.726, 10.242, 10.439], [2.132, 4.575, 10.237], [6.349, 4.383, 5.925], [7.066, 8.932, 9.504], [0.78, 8.261, 16.579], [1.672, 3.725, 11.568], [5.041, 7.857, 11.678], [3.03, 7.819, 6.277], [0.044, 4.913, 8.655], [10.339, 0.19, 10.255], [7.982, 3.914, 12.116], [8.337, 9.86, 11.729], [5.78, 5.28, 11.708], [0.304, 10.397, 14.54], [4.617, 9.996, 6.446], [5.6, 1.878, 5.931], [1.66, 4.864, 8.712], [2.139, 3.711, 7.679], [2.562, 3.795, 12.887], [8.897, 7.526, 14.709], [6.409, 3.805, 11.738], [2.448, 8.838, 9.58], [7.954, 4.515, 6.189], [6.068, 6.769, 11.117], [3.749, 8.804, 8.626], [10.024, 2.492, 7.611], [2.183, 3.877, 6.058], [6.244, 2.975, 10.347], [4.959, 3.397, 8.004], [8.324, 2.079, 17.226], [9.306, 3.193, 11.546], [3.728, 3.622, 5.628], [8.817, 10.15, 6.325], [9.662, 0.844, 5.594], [1.021, 2.878, 5.463], [1.15, 9.013, 8.624], [1.643, 2.133, 11.122], [6.198, 6.546, 9.487], [2.187, 6.271, 8.116], [0.104, 4.075, 11.89], [2.972, 1.216, 11.07], [5.723, 0.973, 8.404], [9.514, 8.319, 9.964], [3.491, 0.793, 12.552], [6.803, 7.678, 8.476], [1.872, 5.429, 5.65], [10.202, 9.527, 9.108], [5.679, 7.827, 7.307], [0.224, 10.089, 12.909], [5.149, 3.364, 6.377], [10.038, 2.383, 5.983], [9.385, 9.998, 7.826], [8.171, 4.303, 7.804], [5.798, 0.552, 6.822], [3.956, 1.995, 10.065], [9.48, 3.697, 8.553], [8.848, 3.365, 5.443], [9.368, 1.722, 12.212], [4.233, 8.568, 7.112], [8.11, 8.598, 10.74], [9.122, 3.048, 9.956], [7.244, 10.468, 6.442], [8.555, 5.945, 5.672], [9.135, 7.288, 6.392], [2.327, 7.854, 10.815], [5.26, 2.335, 9.201], [8.223, 7.359, 7.751], [0.26, 7.228, 6.57], [1.817, 6.752, 6.605], [8.934, 8.699, 5.59], [9.731, 0.212, 11.772], [1.027, 1.394, 23.121], [5.029, 4.855, 19.345], [3.622, 3.144, 22.036], [10.264, 8.294, 19.376], [8.87, 6.644, 22.013], [1.261, 1.148, 14.764], [2.505, 4.893, 21.74], [6.526, 4.137, 18.016], [7.75, 4.895, 21.728], [2.517, 2.857, 18.145], [4.992, 3.148, 23.509], [7.434, 10.138, 23.546], [6.286, 1.392, 23.132], [9.63, 10.193, 19.72], [3.622, 6.646, 22.033], [0.686, 4.731, 16.225], [8.868, 10.144, 22.012], [2.179, 3.142, 23.557], [4.01, 1.476, 17.471], [1.18, 3.102, 19.793], [6.459, 9.061, 14.633], [6.287, 4.894, 23.129], [10.237, 3.144, 23.488], [1.031, 4.891, 23.123], [1.105, 6.776, 19.552], [4.093, 5.371, 17.712], [10.452, 5.718, 14.666], [5.032, 1.4, 21.551], [5.032, 8.394, 21.549], [7.436, 6.644, 23.544], [2.177, 6.644, 23.55], [3.911, 9.925, 19.884], [7.751, 8.393, 21.725], [10.279, 1.397, 21.531], [3.824, 3.295, 19.665], [9.63, 5.182, 17.659], [10.28, 8.398, 21.533], [5.094, 2.309, 15.215], [6.38, 1.248, 18.848], [6.288, 8.391, 23.128], [7.77, 5.909, 18.142], [7.435, 3.145, 23.546], [1.031, 8.395, 23.12], [3.845, 6.626, 19.941], [3.62, 10.147, 22.032], [4.991, 10.147, 23.504], [9.783, 8.336, 17.264], [2.176, 10.144, 23.553], [3.194, 10.249, 18.142], [9.023, 6.696, 19.737], [6.287, 2.185, 17.125], [6.37, 6.47, 19.498], [10.238, 6.645, 23.487], [4.991, 6.646, 23.509], [1.668, 0.969, 18.59], [5.314, 8.242, 19.514], [4.122, 8.339, 17.85], [2.723, 6.716, 18.205], [2.251, 3.49, 16.053], [0.119, 4.833, 19.483], [8.868, 3.145, 22.013], [10.297, 1.648, 19.403], [2.504, 1.396, 21.738], [10.279, 4.892, 21.535], [9.148, 3.26, 19.865], [2.506, 8.398, 21.74], [5.03, 4.899, 21.55], [1.672, 4.826, 18.124], [10.235, 10.15, 23.486], [7.75, 1.393, 21.734], [6.84, 10.444, 16.978], [8.07, 8.897, 15.897], [1.448, 6.773, 16.506], [7.58, 7.298, 11.538], [9.194, 6.219, 14.639], [2.95, 2.288, 14.288], [1.568, 8.819, 17.96], [9.44, 3.454, 15.567], [9.325, 10.345, 15.213], [8.126, 5.27, 14.678], [6.838, 9.418, 19.148], [7.196, 3.112, 15.001], [5.979, 2.849, 14.34], [5.719, 3.032, 13.026], [6.722, 0.022, 18.365], [7.31, 7.328, 16.995], [8.262, 3.98, 14.994], [0.087, 2.65, 17.428], [3.971, 8.852, 14.375], [3.411, 8.945, 12.238], [9.413, 2.635, 16.738], [5.216, 8.926, 14.524]]}, "structure_after_r2SCAN": {"cell_angstrom": [10.5, 10.5, 29.0], "elements": "O O O O O Si Si O O O O O O O Si O O Si O O O Si Si Si Si O O Si O O O Si O Si O O O O O O O Si O O O Si O Si O O Si Si O O Si O Si O O Si Si O O O Si O Si O O Si O Si Hf Hf Hf Hf Hf O O O O Hf O O Hf O Hf Hf Hf O O O O Hf O Hf O O O O O O O O O O O O O O O Hf Hf O Hf O Hf O O O Hf O Hf O O O O Hf O Hf O Hf Hf Hf O O O O O O O O O Hf O O B Tm O O O O O O B O B O B O O Tm B B", "tags": "11101111001111100001111010001011000001101101100001000001001011000110000121212121212221212211122211122221221121121221221211112211111121221221221111111111111111111111", "positions_angstrom": [[1.305, 9.063, 14.893], [2.695, 10.206, 10.443], [2.167, 4.558, 10.215], [6.349, 4.383, 5.925], [7.08, 8.943, 9.498], [1.033, 8.269, 16.248], [1.724, 3.71, 11.54], [4.974, 7.856, 11.714], [3.03, 7.819, 6.277], [0.044, 4.913, 8.655], [10.312, 0.256, 10.174], [8.034, 3.985, 12.028], [8.386, 9.884, 11.734], [5.79, 5.303, 11.69], [0.526, 10.435, 14.334], [4.617, 9.996, 6.446], [5.6, 1.878, 5.931], [1.66, 4.864, 8.712], [2.139, 3.711, 7.679], [2.66, 3.813, 12.823], [9.156, 7.557, 14.337], [6.466, 3.855, 11.641], [2.445, 8.811, 9.568], [7.954, 4.515, 6.189], [6.035, 6.812, 11.127], [3.749, 8.804, 8.626], [10.024, 2.492, 7.611], [2.183, 3.877, 6.058], [6.29, 3.01, 10.273], [4.959, 3.397, 8.004], [8.641, 2.092, 16.982], [9.351, 3.208, 11.52], [3.728, 3.622, 5.628], [8.817, 10.15, 6.325], [9.662, 0.844, 5.594], [1.021, 2.878, 5.463], [1.15, 9.013, 8.624], [1.686, 2.11, 11.127], [6.178, 6.574, 9.5], [2.187, 6.271, 8.116], [0.16, 4.064, 11.871], [3.003, 1.175, 11.038], [5.723, 0.973, 8.404], [9.528, 8.333, 9.99], [3.569, 0.741, 12.498], [6.803, 7.678, 8.476], [1.872, 5.429, 5.65], [10.202, 9.527, 9.108], [5.679, 7.827, 7.307], [0.401, 10.162, 12.71], [5.149, 3.364, 6.377], [10.038, 2.383, 5.983], [9.385, 9.998, 7.826], [8.171, 4.303, 7.804], [5.798, 0.552, 6.822], [3.992, 1.975, 10.069], [9.48, 3.697, 8.553], [8.848, 3.365, 5.443], [9.385, 1.749, 12.212], [4.233, 8.568, 7.112], [8.114, 8.623, 10.745], [9.16, 3.016, 9.944], [7.244, 10.468, 6.442], [8.555, 5.945, 5.672], [9.135, 7.288, 6.392], [2.308, 7.809, 10.786], [5.274, 2.336, 9.185], [8.223, 7.359, 7.751], [0.26, 7.228, 6.57], [1.817, 6.752, 6.605], [8.934, 8.699, 5.59], [9.764, 0.263, 11.699], [1.329, 1.466, 22.789], [5.315, 4.916, 19.022], [3.924, 3.216, 21.704], [10.539, 8.352, 19.035], [9.172, 6.716, 21.681], [1.517, 1.14, 14.635], [2.807, 4.965, 21.408], [6.811, 4.145, 17.748], [8.052, 4.967, 21.396], [2.793, 2.903, 17.875], [5.294, 3.22, 23.178], [7.736, 10.21, 23.214], [6.588, 1.464, 22.8], [9.899, 10.25, 19.396], [3.924, 6.718, 21.701], [0.963, 4.753, 15.917], [9.17, 10.216, 21.68], [2.481, 3.214, 23.225], [4.283, 1.515, 17.226], [1.446, 3.158, 19.481], [6.656, 8.95, 14.338], [6.589, 4.966, 22.798], [10.539, 3.216, 23.156], [1.333, 4.963, 22.791], [1.394, 6.854, 19.213], [4.38, 5.409, 17.388], [10.71, 5.743, 14.365], [5.334, 1.472, 21.219], [5.334, 8.466, 21.217], [7.738, 6.716, 23.212], [2.479, 6.716, 23.218], [4.198, 9.972, 19.556], [8.053, 8.465, 21.393], [10.581, 1.469, 21.199], [4.109, 3.369, 19.378], [9.921, 5.217, 17.332], [10.582, 8.47, 21.201], [5.383, 2.256, 15.076], [6.691, 1.176, 18.569], [6.59, 8.463, 22.796], [8.057, 5.923, 17.833], [7.737, 3.217, 23.214], [1.333, 8.467, 22.788], [4.128, 6.684, 19.607], [3.922, 10.219, 21.7], [5.293, 10.219, 23.172], [10.038, 8.323, 16.927], [2.478, 10.216, 23.222], [3.45, 10.298, 17.831], [9.314, 6.74, 19.406], [6.594, 2.186, 16.9], [6.657, 6.521, 19.165], [10.54, 6.717, 23.155], [5.293, 6.718, 23.177], [1.929, 1.005, 18.312], [5.582, 8.284, 19.183], [4.386, 8.391, 17.528], [3.011, 6.76, 17.864], [2.555, 3.526, 15.815], [0.41, 4.902, 19.164], [9.17, 3.217, 21.681], [10.556, 1.703, 19.069], [2.806, 1.468, 21.406], [10.581, 4.964, 21.203], [9.43, 3.342, 19.535], [2.808, 8.47, 21.408], [5.332, 4.971, 21.218], [1.959, 4.879, 17.822], [10.537, 10.222, 23.154], [8.052, 1.465, 21.403], [7.125, 10.455, 16.632], [8.302, 8.871, 15.558], [1.726, 6.796, 16.178], [7.539, 7.353, 11.552], [9.454, 6.245, 14.333], [3.23, 2.283, 14.14], [1.811, 8.879, 17.603], [9.699, 3.468, 15.266], [9.566, 10.381, 15.018], [8.38, 5.308, 14.451], [7.17, 9.347, 18.761], [7.442, 3.145, 14.76], [6.209, 2.837, 14.179], [5.805, 3.024, 12.906], [7.036, -0.022, 18.018], [7.591, 7.301, 16.647], [8.514, 4.01, 14.735], [0.388, 2.712, 17.109], [4.147, 8.863, 14.372], [3.279, 8.905, 12.293], [9.704, 2.66, 16.441], [5.403, 8.865, 14.362]]}, "notes_on_the_results": {"known_limit": "Where our DFT code holds a lanthanide's 4f shell in the core, it uses pslibrary's PAW files with an added f projector. That projector was set by agreement with VASP, so a repeat in VASP isn't wholly independent. "}, "run_times": ["melt and quench of 2 cells with the learned potential PET-MAD, 64 runs (164 atoms): 2,099 to 4,952 s each on 4 vCPUs (AMD EPYC, Intel Xeon).", "r²SCAN relaxation in our DFT code, 128 runs (164 atoms): 104 to 811 s each on 16 vCPUs (AMD EPYC, Intel Xeon).", "HSE06 single point in our DFT code, 4 runs (164 atoms): 453 to 1,046 s each on 16 vCPUs (AMD EPYC, Intel Xeon)."]}